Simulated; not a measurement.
{"formula": "ZrTi6Ge4", "space_group": "R-3m", "property": "orbital make-up of the electronic states", "method": {"name": "r²SCAN, with Löwdin's projections of the states", "program": "our DFT code", "known_error": "In our tests on 61 crystals, our DFT code and VASP agreed within 0.05 eV on a centre and 1 point on a share nine times in ten, but another choice of orbitals often changes a share by 10 to 60% of itself, and typically moves a centre by 0.1 eV, or by 0.3 for an early metal's d and 0.7 for a metal's p."}, "notes": ["Our DFT code projects the states on free atoms' orbitals, made orthogonal by Löwdin's method, and our own script averages over energy, so counts and shares are approximate.", "A shell's centre is the mean energy of the middle 80% of its filled states, over all its element's atoms, and its marks are the means around their 10% and 90% points. Its count includes its share of the bonds, so a formally empty shell has one too.", "Energies are from the Fermi level, and states are counted down to −17 eV. A shell may have gaps between its marks, so its centre is a mean and needn't be a level. Weight in a distant band can pull a mark far out, and the centre too.", "Densities of states are of both spins, and are converged to about 5%, except beside narrow peaks and in dips. Those at the Fermi level are averaged over about 0.1 eV, so beside a steep edge they take in its tail.", "The rest of the states lies in shells that aren't named, such as most elements' outer s, or in no orbital, as between the atoms. Most metals' empty p shells aren't projected on, so their neighbours' counts and shares take in part of that weight."], "caution": "The crystal's structure or ground state is in some doubt; see the notes after the results.", "structure": {"cell": {"a": 5.468, "c": 21.211}, "sites": [["Zr", "3a", 0, 0, 0], ["Ti", "18h", 0.1653, 0.8347, 0.4369], ["Ge", "6c", 0, 0, 0.1269], ["Ge", "6c", 0, 0, 0.3329]], "relaxed_in": "r²SCAN", "starting_structure": "a calculated one from the Open Quantum Materials Database"}, "values": {"filled_shells": {"Zr 4d": {"electrons_per_atom": 3.1, "centre_eV": -1.94, "lower_mark_eV": -6.1, "upper_mark_eV": -0.4}, "Ti 3d": {"electrons_per_atom": 2.9, "centre_eV": -1.54, "lower_mark_eV": -4.3, "upper_mark_eV": -0.2}, "Ge 4s": {"electrons_per_atom": 1.4, "centre_eV": -9.01, "lower_mark_eV": -10.1, "upper_mark_eV": -5.9}, "Ge 4p": {"electrons_per_atom": 3.2, "centre_eV": -2.99, "lower_mark_eV": -5.0, "upper_mark_eV": -1.2}}, "states_at_the_fermi_level_per_eV_per_atom": 0.7, "mean_states_per_eV_per_atom_in_ranges_from_the_fermi_level": {"−1.5 to 0 eV": 0.82, "−0.3 to 0 eV": 0.89, "0 to 0.3 eV": 0.69, "0 to 1.5 eV": 0.67}, "shares_at_the_fermi_level_percent": {"Ti 3d": 79, "Ge 4p": 9, "Zr 4d": 6, "Ge 4s": 1, "the rest": 5}, "states_at_the_fermi_level_per_eV_per_atom_of_its_element": {"Zr 4d": 0.49, "Ti 3d": 1.02, "Ge 4s": 0.01, "Ge 4p": 0.17}}, "ground_state": {"method": "r²SCAN", "program": "our DFT code", "energy_above_hull_meV_per_atom": 116, "magnetic_order": "ferromagnetic", "kind_of_order_is_decided_in_this_method": false}, "notes_on_the_results": {"notes": ["Within 1.5 eV of the Fermi level the density of states, per eV and atom and averaged over about 0.1 eV, is highest (0.93) at −0.20 eV. Within 1.5 eV of the Fermi level it is lowest (0.52) at +0.90 eV.", "The remaining notes are on the crystal's structure and ground state.", "The magnetic order is undecided, since the lowest states are too close to rank with confidence. DFT often gives a metal weak moments that the real one lacks, so this one's may not be real."]}, "run_times": {"this_property": ["Our DFT code, r²SCAN single point with density of states (11 atoms, 8×8×8 k-mesh, 14×14×14 k-mesh for the density of states, spin-polarised): 91 s on 16 vCPUs (Intel Xeon)."]}}